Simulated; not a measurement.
{"formula": "Hf3Au2Zn4", "space_group": "C2/m", "property": "electric field gradients and quadrupole couplings", "method": {"name": "r²SCAN", "program": "dft", "known_error": "These runs use's own PAW data, which differ from the ground state's."}, "notes": ["The gradients are for atoms at rest. Vzz is the tensor's principal value of largest size. A coupling is the size of eQVzz/h, for the isotope's tabulated quadrupole moment Q (Stone, IAEA, INDC(NDS)-0833, 2021). A site's number counts its element's sites in the structure's order.", "Spin–orbit coupling is left out, which can move the gradients at and beside Hf and Au. In our tests it moved some heavy elements' by next to nothing, and Bi's in Bi₂Se₃ by over half."], "values": {"sites": {"Hf1": {"Vzz_1e21_V_per_m2": -17.7, "asymmetry": 0.74, "isotope": "177Hf", "quadrupole_coupling_size_MHz": 1444, "highest_NQR_line_MHz": 291}, "Hf2": {"Vzz_1e21_V_per_m2": -19.6, "asymmetry": 0.27, "isotope": "177Hf", "quadrupole_coupling_size_MHz": 1598, "highest_NQR_line_MHz": 340}, "Au": {"Vzz_1e21_V_per_m2": 22.8, "asymmetry": 0.09, "Vzz_axis": "at 87° to its shortest bond (to Zn)", "isotope": "197Au", "quadrupole_coupling_size_MHz": 301, "highest_NQR_line_MHz": 151}, "Zn1": {"Vzz_1e21_V_per_m2": 7.77, "asymmetry": 0.16, "isotope": "67Zn", "quadrupole_coupling_size_MHz": 22.9, "highest_NQR_line_MHz": 6.84}, "Zn2": {"Vzz_1e21_V_per_m2": 7.13, "asymmetry": 0.29, "isotope": "67Zn", "quadrupole_coupling_size_MHz": 21.0, "highest_NQR_line_MHz": 6.21}}}, "structure": {"cell": {"a": 9.749, "b": 4.433, "c": 8.267, "beta": 120.61}, "sites": [["Hf", "2a", 0, 0, 0], ["Hf", "4i", 0.3344, 0, 0.3311], ["Au", "4i", 0.3888, 0, 0.7246], ["Zn", "4i", 0.0625, 0, 0.4007], ["Zn", "4i", 0.2829, 0, 0.9561]], "relaxed_in": "r²SCAN", "starting_structure": "a calculated one from the Alexandria database"}, "ground_state": {"method": "r²SCAN", "program": "dft", "energy_above_hull_meV_per_atom": 30, "magnetic_order": "none"}, "notes_on_the_results": {"notes": ["By Löwdin's projections in the DFT code, Au's d orbitals hold 9.55 electrons, and dxy + dx²−y² − (dxz + dyz)/2 − dz² is −0.04, with z along the axis of Vzz. These counts move charge from anions to cations, so they compare only between sites with like neighbours, and to about 0.03 electron. A positive imbalance makes Vzz more positive, but uneven p orbitals, which aren't counted, often outweigh it.", "The gradient at Au is less sure than the known error says. Those of linear gold(I) were 11 to 38% too small, and those of square-planar gold(III) up to 1.9 mm/s off, most of all where the measured one is near zero.", "At Hf1, Hf2, Zn1 and Zn2, a coarser mesh of k-points may change the gradient by up to a quarter, or by 0.04 × 10²¹ V/m² where it is small."]}, "run_times": {"this_property": ["r²SCAN single point with electric field gradients (9 atoms, 3,000 k-points): 63 s on 16 vCPUs (Intel Xeon).", "r²SCAN single point with electric field gradients on a coarser k-mesh as a check (9 atoms, 1,176 k-points): 75 s on 4 vCPUs (Intel Xeon).", "r²SCAN single point (9 atoms, 648 k-points): 23 s on 16 vCPUs (AMD EPYC).", "Together these used 28 vCPU-minutes."]}}